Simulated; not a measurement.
{"formula": "CaSnV2O8", "space_group": "C2/m", "property": "band gap", "method": {"name": "HSE06, without phonons or spin–orbit coupling, but for the values that name the coupling", "program": "our DFT code"}, "notes": ["HSE06's band edges were sought on its k-mesh, at points where the ground state's bands lie at or near their edges, and where its own levels pointed to a narrower gap. So a place that symmetry doesn't fix is usually taken from those bands, and is only rough.", "The change that spin–orbit coupling makes to the gap is from HSE06 made self-consistent with it.", "Coordinates of k are in the reciprocal axes of the conventional cell."], "values": {"band_gap_eV": 4.66, "gap_type": "indirect", "valence_top_at": "zone-boundary point k = (0, 0, 0.5)", "conduction_bottom_at": "near k = (0, 0.62, 0)", "least_direct_gap_eV": 5.07, "least_direct_gap_at": "near k = (1, 0.22, 0)", "band_gap_with_spin_orbit_eV": 4.66, "least_direct_gap_with_spin_orbit_eV": 5.07}, "structure": {"cell": {"a": 8.543, "b": 5.712, "c": 6.95, "beta": 90}, "sites": [["Ca", "2a", 0, 0, 0], ["Sn", "2c", 0, 0, 0.5], ["V", "4i", 0.3629, 0, 0.7299], ["O", "4i", 0.2358, 0, 0.5437], ["O", "4i", 0.2708, 0, 0.936], ["O", "8j", 0.0236, 0.2418, 0.2816]], "relaxed_in": "r²SCAN", "starting_structure": "a calculated one from the Open Quantum Materials Database"}, "ground_state": {"method": "r²SCAN", "program": "our DFT code", "energy_above_hull_meV_per_atom": 2, "band_gap_eV": 3.48, "band_gap_with_spin_orbit_eV": 3.48, "magnetic_order": "none"}, "repeats": [{"of": "relaxation and ground state", "report": ["VASP relaxed CaSnV₂O₈ again in r²SCAN, from our DFT code's structure but with its own starting spins, with VASP's own PAW files and energies of the elements. Our DFT code's values are in brackets.", "It has space group C2/m, with a = 8.536 Å (8.543 Å), b = 5.711 Å (5.712 Å), c = 6.946 Å (6.950 Å), β = 90.03° (90.00°), and no atom shifted by more than 0.004 Å within the cell.", "Formation energy: −2.587 eV per atom (−2.578).", "Volume: 14.11 Å³ per atom (14.13).", "Gap in HSE06: 4.64 eV (4.66).", "Gap in r²SCAN: 3.47 eV (3.48).", "For the gap, VASP ran HSE06 on a coarse k-mesh. Its gap is corrected by the change in our DFT code's from that mesh to the ground state's, which is under 0.01 eV."], "run_times": {"this_calculation": ["The learned potential PET-OMat, finite-difference Hessian to precondition DFT's relaxation (12 atoms): 9 s on 4 vCPUs (Intel Xeon).", "Our DFT code, HSE06 single point with band energies (12 atoms, 18 k-points, bands at 3 k-points): 14 s on 16 vCPUs (AMD EPYC)."]}}], "notes_on_the_results": {"on_the_method": {"known_error": "In our tests on 35 oxides of early transition metals to which it gave over 4 eV, HSE06's gap was always wider than the measured one, mostly an edge of absorption, by 1.0 eV on average."}}, "run_times": {"this_property": ["Our DFT code, HSE06 single point with band energies, 2 runs (12 atoms): 11 s (24 k-points, bands at 2 k-points) and 16 s (36 k-points, bands at 6 k-points) on 16 vCPUs (AMD EPYC).", "Our DFT code, HSE06+SOC single point with band energies (12 atoms, 24 k-points, bands at 2 k-points): 90 s on 16 vCPUs (AMD EPYC).", "Together these used 31 vCPU-minutes."]}}